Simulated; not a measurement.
{"formula": "La2Cr3O12", "space_group": "Fddd", "property": "relaxed structure and formation energy", "method": {"name": "r²SCAN", "program": "dft", "known_error": "On oxides and halides in our tests, it missed measured formation enthalpies by 0.07 eV per atom and volumes by 1% on average. Its competing phases and elements may have used one too. Put on one zero, their energies agreed within 0.13 meV per atom in nine of ten, but about one magnetic run in fifty ended in another state."}, "notes": ["A learned potential took the relaxation's first steps, and DFT finished it. No distortion of lower symmetry was looked for, except any that an order of spins or orbitals brings, so the crystal may be unstable against one.", "The hull is built from a list of measured and predicted phases of these elements, in the same method. Most of those were relaxed by a learned potential and then loosely by DFT, which in a few left the potential's cell as it was.", "In our tests the cohesive energies of 22 transition metals missed by 0.4 eV per atom on average, and a compound carries its elements' errors in proportion.", "A label such as Cr1 counts that element's sites, in the structure's order.", "Our list of phases has no other structure of this formula, so none was compared.", "In a chromate or an alkali metal's vanadate, the gap in r²SCAN can be too wide, as four were by 15 to 23% in our tests."], "values": {"formation_energy_eV_per_atom": -2.494, "energy_above_hull_meV_per_atom": 0, "cohesive_energy_eV_per_atom": 5.58, "band_gap_eV": 2.53, "gap_is_direct": true, "least_direct_gap_eV": 2.53, "density_g_per_cm3": 3.87, "volume_Å3_per_atom": 15.79, "magnetic_order": "none", "dimensions_of_bonding": 3, "is_polar": false, "nearest_neighbours_Å": {"Cr–O": 1.61, "La–O": 2.37}, "neighbours": {"La": "8 O at 2.37 to 2.62 Å", "Cr1": "4 O at 1.64 Å [CrO₄ tetrahedron]", "Cr2": "4 O (2 at 1.61 and 2 at 1.67 Å) [CrO₄ tetrahedron, angles 103 to 115°]", "O1": "1 Cr at 1.64 Å and 1 La at 2.37 Å", "O2": "1 Cr at 1.61 Å and 1 La at 2.55 Å", "O3": "1 Cr at 1.67 Å and 2 La at 2.52 and 2.62 Å"}, "shortest_distances_of_other_pairs_Å": {"La–Cr": 3.26, "Cr–Cr": 3.93}, "lowest_mixture_of_other_formulas": [{"formula": "La2Cr2O9", "space_group": "P-1", "share_of_atoms": 0.765, "formation_energy_eV_per_atom": -2.661, "structure_is_by_analogy": true}, {"formula": "Cr5O12", "space_group": "Pbcn", "share_of_atoms": 0.2, "formation_energy_eV_per_atom": -1.969, "structure_is_from": "the Materials Project"}, {"formula": "O2", "space_group": "C2/m", "share_of_atoms": 0.035, "formation_energy_eV_per_atom": -0.028, "structure_is_from": "the Materials Project"}], "energy_above_that_mixture_meV_per_atom": -64}, "structure": {"origin_choice": 2, "cell": {"a": 6.494, "b": 10.489, "c": 31.517}, "sites": [["La", "16g", 0.125, 0.125, 0.2961], ["Cr", "8a", 0.125, 0.125, 0.125], ["Cr", "16g", 0.125, 0.125, 0.4613], ["O", "32h", 0.019, 0.2847, 0.3448], ["O", "32h", 0.0243, 0.2881, 0.6823], ["O", "32h", 0.0398, 0.2881, 0.0101]], "relaxed_in": "r²SCAN", "before_relaxation": {"source": "a guess, made by putting other elements into another crystal's structure, and relaxing or resizing it with learned potentials", "space_group": "Fddd", "origin_choice": 2, "cell": {"a": 6.501, "b": 10.547, "c": 31.456}, "sites": [["La", "16g", 0.125, 0.125, 0.296], ["Cr", "8a", 0.125, 0.125, 0.125], ["Cr", "16g", 0.125, 0.125, 0.4621], ["O", "32h", 0.0204, 0.2849, 0.3447], ["O", "32h", 0.0248, 0.2882, 0.6828], ["O", "32h", 0.0412, 0.2884, 0.0093]]}}, "notes_on_the_results": {"notes": ["Through its 8 O, La shares edges with 2 La and 2 Cr, and corners with 4 Cr. Through its 4 O, Cr1 shares corners with 4 La. Through its 4 O, Cr2 shares edges with 2 La, and corners with 2 La.", "The formation energy is relative to double hcp La, antiferromagnetic bcc Cr and O₂ molecules.", "The relaxed crystal is itself among the listed phases, one built by analogy with a form of Y₂Cr₃O₁₂.", "No moments survive from a start with parallel spins.", "The band gap is direct, at Γ."]}, "run_times": {"relaxation_and_ground_state": ["The learned potential PET-OMat, first guess at the structure, which DFT may not use (34 atoms): 14 s on 4 vCPUs (AMD EPYC).", "r²SCAN single point (34 atoms, 15 k-points, spin-polarised): 46 s on 4 vCPUs (AMD EPYC).", "r²SCAN single point (34 atoms, 72 k-points): 17 s on 16 vCPUs (AMD EPYC).", "r²SCAN relaxation (34 atoms, 15 k-points, 6 steps): 14 s on 16 vCPUs (AMD EPYC).", "r²SCAN single point with band energies (34 atoms, 15 k-points, bands at 33 k-points): 18 s on 16 vCPUs (AMD EPYC).", "r²SCAN single point with band energies (34 atoms, 15 k-points, bands at 4 k-points): 22 s on 4 vCPUs (AMD EPYC).", "Together these used 19 vCPU-minutes."]}}